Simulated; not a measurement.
{"formula": "K4NpS5", "space_group": "I4/m", "property": "orbital make-up of the electronic states", "method": {"name": "r²SCAN+rVV10, with Löwdin's projections of the states", "program": "our DFT code", "known_error": "In our tests on 61 crystals, our DFT code and VASP agreed within 0.05 eV on a centre and 1 point on a share nine times in ten, but another choice of orbitals often changes a share by 10 to 60% of itself, and typically moves a centre by 0.1 eV, or by 0.3 for an early metal's d and 0.7 for a metal's p."}, "notes": ["Our DFT code projects the states on free atoms' orbitals, made orthogonal by Löwdin's method, and our own script averages over energy, so counts and shares are approximate.", "A shell's centre is the mean energy of the middle 80% of its filled states, over all its element's atoms, and its marks are the means around their 10% and 90% points. Its count includes its share of the bonds, so a formally empty shell has one too.", "Energies are from the valence-band top, and states are counted down to −12 eV, or −17 for K 3p, Np 6d and S 3p. A shell may have gaps between its marks, so its centre is a mean and needn't be a level. Weight in a distant band can pull a mark far out, and the centre too.", "In reality the 5f states of Np are much changed by spin–orbit coupling and by correlation, which are left out, so their figures are only a rough guide.", "The shares of the highest filled and the lowest empty state are means over any states that are degenerate with them. Those within 0.3 eV can differ, since a flatter band nearby can outweigh that state.", "The rest of the states lies in shells that aren't named, such as most elements' outer s, or in no orbital, as between the atoms. Most metals' empty p shells aren't projected on, so their neighbours' counts and shares take in part of that weight.", "The d shell of Np is wide enough to take in part of the neighbours' states, so its weight in the filled states can be too high.", "The remaining notes are on the crystal's structure and ground state.", "A partly filled 5f shell has several states in r²SCAN, and a calculation can end in one that is up to 0.1 eV per atom above the lowest, with another gap and another ranking of the magnetic orders.", "The ground state's moments on neptunium are the spins alone, without the orbital moments that spin–orbit coupling brings. The real moments on neptunium, and their order, may be quite different, or they may vanish.", "r²SCAN puts the filled 5f levels of neptunium too high and the empty ones too low, so the real gap may be much wider than r²SCAN's.", "With spin–orbit coupling a gap in r²SCAN+rVV10 is usually too narrow, so it needn't be nearer the real one than the gap without.", "r²SCAN+rVV10 can choose the wrong magnetic order, or give one to a crystal that really has none."], "caution": "The crystal's structure or ground state is in some doubt; see the notes after the results.", "values": {"filled_shells": {"K 3p": {"electrons_per_atom": 6.0, "centre_eV": -12.63, "lower_mark_eV": -12.9, "upper_mark_eV": -12.2}, "Np 6d": {"electrons_per_atom": 2.7, "centre_eV": null, "lower_mark_eV": null, "upper_mark_eV": -1.5}, "Np 5f": {"electrons_per_atom": 3.9, "centre_eV": -1.04, "lower_mark_eV": -1.5, "upper_mark_eV": -0.7}, "S 3p": {"electrons_per_atom": 4.7, "centre_eV": -1.32, "lower_mark_eV": -2.4, "upper_mark_eV": -0.3}}, "shares_within_0.3_eV_of_the_valence_band_top_percent": {"S 3p": 96, "Np 5f": 1, "the rest": 2}, "shares_within_0.3_eV_of_the_conduction_band_bottom_percent": {"Np 5f": 68, "S 3p": 27, "Np 6d": 1, "the rest": 4}, "shares_of_the_highest_filled_state_percent": {"S 3p": 98, "the rest": 2}, "shares_of_the_lowest_empty_state_percent": {"Np 5f": 69, "S 3p": 24, "Np 6d": 3, "the rest": 5}}, "structure": {"cell": {"a": 9.736, "c": 5.877}, "sites": [["K", "8h", 0.1956, 0.4057, 0], ["Np", "2a", 0, 0, 0], ["S", "2b", 0, 0, 0.5], ["S", "8h", 0.0817, 0.7571, 0]], "relaxed_in": "r²SCAN+rVV10", "starting_structure": "a calculated one, made by putting other elements into a structure from the Materials Project or the Crystallography Open Database and relaxing it with the learned potential PET-OMat"}, "ground_state": {"method": "r²SCAN+rVV10", "program": "our DFT code", "energy_above_hull_meV_per_atom": 121, "magnetic_order": "antiferromagnetic"}, "notes_on_the_results": {"notes": ["Part of Np 6d lies far down, among the s bands, which pull its lower mark down to −11.4 eV, and can pull its centre too, which comes out at −3.73 eV, so neither is given as a value.", "The highest energy at which K 3p holds most of the states is −12.47 eV, and the next band begins 0.75 eV above that.", "The remaining notes are on the crystal's structure and ground state.", "The crystal's relaxation moved far from the starting structure."]}, "run_times": {"this_property": ["Our DFT code, r²SCAN+rVV10 single point with density of states (20 atoms, 75 k-points, 384-point k-mesh for the density of states, spin-polarised): 3.4 min on 16 vCPUs (Intel Xeon)."]}}